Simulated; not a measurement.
{"series": "Ions by the loss of O from MO(NH2), in the gas", "what_changes": "the central atom, M", "about": "These values are gathered from the members' own records, and the series may have further members that aren't given here. A pair of members is compared in the methods that have both. The methods disagree on it if two put it in opposite orders, each by more than any stated margin, and it's otherwise too close to tell if one is within that margin. Signs are counted likewise. A percentage is null where the mean size is within the margin. Agreement between methods doesn't show that they're right.", "quantities": [{"quantity": "the threshold at 0 K of dissociative attachment, with the electron on what is lost, in eV", "methods_and_checks": ["A threshold is the least energy that an electron has to bring for the parts at rest, with no barrier or resonance calculated, and a negative one means that the step gives out energy. Single points in PySCF, in a triple-zeta basis with diffuse functions (quadruple zeta for CCSD(T)), on ωB97X-D3(BJ) structures, with a shared spin–orbit shift and, unless the value is vertical, zero-point energy. A member may never have been made. Each ion has the lowest form that any start reached. Other isomers weren't searched for, and may lie lower. Thresholds of attachment aren't checked against measurements."], "members": [{"member": "e⁻ + VO(NH2) → V(NH2) + O⁻", "note": "ωB97M-V is 0.46 eV from CCSD(T) for this value, so the main value is unsure. CCSD(T) is unsure, since its triples move it by 0.69 eV for this value.", "ωB97M-V": 4.69, "PBE0-D3(BJ)": 4.6, "r²SCAN-D4": 4.85, "B2GP-PLYP-D3(BJ)": 5.12, "CCSD(T)": 5.14}, {"member": "e⁻ + NbO(NH2) → Nb(NH2) + O⁻", "ωB97M-V": 5.74, "PBE0-D3(BJ)": 5.67, "r²SCAN-D4": 5.83, "B2GP-PLYP-D3(BJ)": 6.15, "CCSD(T)": 6.07}, {"member": "e⁻ + TaO(NH2) → Ta(NH2) + O⁻", "note": "In ωB97M-V, TaO(NH2) is a mixture of spins (⟨S²⟩ is 0.21, against 0.00 for a pure singlet), and no energy is corrected for that. In the reference determinant of B2GP-PLYP-D3(BJ), Ta(NH2) is a mixture of spins (⟨S²⟩ is 2.20, against 2.00 for a pure triplet), which makes B2GP-PLYP-D3(BJ) less sure.", "ωB97M-V": 6.39, "PBE0-D3(BJ)": 6.54, "r²SCAN-D4": 6.66, "B2GP-PLYP-D3(BJ)": 6.77, "CCSD(T)": 6.74}, {"member": "e⁻ + MoO(NH2) → Mo(NH2) + O⁻", "note": "Mo(NH2) keeps 1 imaginary mode, of up to 197i cm⁻¹, which pushing the atoms that way didn't remove.", "ωB97M-V": 4.95, "PBE0-D3(BJ)": 4.95, "r²SCAN-D4": 5.14, "B2GP-PLYP-D3(BJ)": 5.38, "CCSD(T)": 5.29}, {"member": "e⁻ + WO(NH2) → W(NH2) + O⁻", "note": "The methods disagree on the spin of W(NH2): the sextet is lower in PBE0-D3(BJ) and r²SCAN-D4, by up to 0.19 eV. The relaxed W(NH2) is taken as the quartet in every method.", "ωB97M-V": 5.72, "PBE0-D3(BJ)": 6.07, "r²SCAN-D4": 6.38, "B2GP-PLYP-D3(BJ)": 6.17, "CCSD(T)": 5.97}, {"member": "e⁻ + ReO(NH2) → Re(NH2) + O⁻", "ωB97M-V": 5.14, "PBE0-D3(BJ)": 5.37, "r²SCAN-D4": 5.75, "B2GP-PLYP-D3(BJ)": 5.59, "CCSD(T)": 5.37}], "agreement": {"margin": 0.05, "all methods": {"on_each_member's_sign": {"agree": 6, "disagree": 0}, "on_each_pair's_order": {"agree": 14, "disagree": 1}}, "PBE0-D3(BJ) against ωB97M-V": {"on_each_member's_sign": {"agree": 6, "disagree": 0}, "on_each_pair's_order": {"agree": 14, "disagree": 0, "too_close_to_tell": 1}, "mean_difference": 0.095, "mean_absolute_difference_as_percent_of_the_mean_size": 2.7, "mean_absolute_difference_in_changes_between_members_as_percent_of_their_mean_size": 28.4}, "r²SCAN-D4 against ωB97M-V": {"on_each_member's_sign": {"agree": 6, "disagree": 0}, "on_each_pair's_order": {"agree": 14, "disagree": 0, "too_close_to_tell": 1}, "mean_difference": 0.33, "mean_absolute_difference_as_percent_of_the_mean_size": 6.1, "mean_absolute_difference_in_changes_between_members_as_percent_of_their_mean_size": 37.4}, "B2GP-PLYP-D3(BJ) against ωB97M-V": {"on_each_member's_sign": {"agree": 6, "disagree": 0}, "on_each_pair's_order": {"agree": 14, "disagree": 0, "too_close_to_tell": 1}, "mean_difference": 0.425, "mean_absolute_difference_as_percent_of_the_mean_size": 7.8, "mean_absolute_difference_in_changes_between_members_as_percent_of_their_mean_size": 4.1}, "CCSD(T) against ωB97M-V": {"on_each_member's_sign": {"agree": 6, "disagree": 0}, "on_each_pair's_order": {"agree": 14, "disagree": 0, "too_close_to_tell": 1}, "mean_difference": 0.325, "mean_absolute_difference_as_percent_of_the_mean_size": 6.0, "mean_absolute_difference_in_changes_between_members_as_percent_of_their_mean_size": 12.3}}}, {"quantity": "the threshold at 0 K of dissociative ionisation, in eV", "methods_and_checks": ["A threshold is the least energy that an electron has to bring for the parts at rest, with no barrier or resonance calculated, and a negative one means that the step gives out energy. Single points in PySCF, in a triple-zeta basis with diffuse functions (quadruple zeta for CCSD(T)), on ωB97X-D3(BJ) structures, with a shared spin–orbit shift and, unless the value is vertical, zero-point energy. A member may never have been made. Each ion has the lowest form that any start reached. Other isomers weren't searched for, and may lie lower. The check that follows covers only the members that are marked as within it. On 16 measured thresholds of dissociative ionisation (of halomethanes, three hydrides and three carbonyls), ωB97M-V is off by a mean of 0.25 eV (2.1%), which passes the limit of 3% that was set beforehand, as do its trends."], "members": [{"member": "e⁻ + VO(NH2) → V(NH2)⁺ + O + 2 e⁻", "note": "ωB97M-V is 0.45 eV from CCSD(T) for this value, so the main value is unsure. CCSD(T) is unsure, since its triples move it by 0.86 eV for this value.", "ωB97M-V": 12.64, "PBE0-D3(BJ)": 12.6, "r²SCAN-D4": 13.03, "B2GP-PLYP-D3(BJ)": 12.96, "CCSD(T)": 13.09}, {"member": "e⁻ + NbO(NH2) → Nb(NH2)⁺ + O + 2 e⁻", "note": "ωB97M-V is 0.43 eV from CCSD(T) for this value, so the main value is unsure. CCSD(T) is unsure, since its triples move it by 0.67 eV for this value.", "ωB97M-V": 13.65, "PBE0-D3(BJ)": 13.68, "r²SCAN-D4": 14.07, "B2GP-PLYP-D3(BJ)": 14.04, "CCSD(T)": 14.08}, {"member": "e⁻ + TaO(NH2) → Ta(NH2)⁺ + O + 2 e⁻", "note": "CCSD(T) is unsure, since its triples move it by 0.71 eV for this value. In ωB97M-V, TaO(NH2) is a mixture of spins (⟨S²⟩ is 0.21, against 0.00 for a pure singlet), and no energy is corrected for that. Its own record has more doubts.", "ωB97M-V": 14.86, "PBE0-D3(BJ)": 14.66, "r²SCAN-D4": 14.93, "B2GP-PLYP-D3(BJ)": 15.03, "CCSD(T)": 15.13}, {"member": "e⁻ + MoO(NH2) → Mo(NH2)⁺ + O + 2 e⁻", "note": "CCSD(T) is unsure, since its triples move it by 0.65 eV for this value.", "ωB97M-V": 13.17, "PBE0-D3(BJ)": 13.08, "r²SCAN-D4": 13.41, "B2GP-PLYP-D3(BJ)": 13.48, "CCSD(T)": 13.4}, {"member": "e⁻ + WO(NH2) → W(NH2)⁺ + O + 2 e⁻", "ωB97M-V": 14.16, "PBE0-D3(BJ)": 14.04, "r²SCAN-D4": 14.35, "B2GP-PLYP-D3(BJ)": 14.37, "CCSD(T)": 14.26}, {"member": "e⁻ + ReO(NH2) → Re(NH2)⁺ + O + 2 e⁻", "note": "CCSD(T) is unsure, since its triples move it by 0.82 eV for this value.", "ωB97M-V": 13.95, "PBE0-D3(BJ)": 13.71, "r²SCAN-D4": 14.14, "B2GP-PLYP-D3(BJ)": 14.16, "CCSD(T)": 13.96}], "agreement": {"margin": 0.05, "all methods": {"on_each_member's_sign": {"agree": 6, "disagree": 0}, "on_each_pair's_order": {"agree": 14, "disagree": 1}}, "PBE0-D3(BJ) against ωB97M-V": {"on_each_member's_sign": {"agree": 6, "disagree": 0}, "on_each_pair's_order": {"agree": 14, "disagree": 0, "too_close_to_tell": 1}, "mean_difference": -0.11, "mean_absolute_difference_as_percent_of_the_mean_size": 0.9, "mean_absolute_difference_in_changes_between_members_as_percent_of_their_mean_size": 12.9}, "r²SCAN-D4 against ωB97M-V": {"on_each_member's_sign": {"agree": 6, "disagree": 0}, "on_each_pair's_order": {"agree": 15, "disagree": 0}, "mean_difference": 0.25, "mean_absolute_difference_as_percent_of_the_mean_size": 1.8, "mean_absolute_difference_in_changes_between_members_as_percent_of_their_mean_size": 16.7}, "B2GP-PLYP-D3(BJ) against ωB97M-V": {"on_each_member's_sign": {"agree": 6, "disagree": 0}, "on_each_pair's_order": {"agree": 15, "disagree": 0}, "mean_difference": 0.268, "mean_absolute_difference_as_percent_of_the_mean_size": 2.0, "mean_absolute_difference_in_changes_between_members_as_percent_of_their_mean_size": 10.6}, "CCSD(T) against ωB97M-V": {"on_each_member's_sign": {"agree": 6, "disagree": 0}, "on_each_pair's_order": {"agree": 14, "disagree": 1}, "mean_difference": 0.248, "mean_absolute_difference_as_percent_of_the_mean_size": 1.8, "mean_absolute_difference_in_changes_between_members_as_percent_of_their_mean_size": 22.5}}}, {"quantity": "the threshold at 0 K of dissociative attachment, with the electron on what remains, in eV", "methods_and_checks": ["A threshold is the least energy that an electron has to bring for the parts at rest, with no barrier or resonance calculated, and a negative one means that the step gives out energy. Single points in PySCF, in a triple-zeta basis with diffuse functions (quadruple zeta for CCSD(T)), on ωB97X-D3(BJ) structures, with a shared spin–orbit shift and, unless the value is vertical, zero-point energy. A member may never have been made. Each ion has the lowest form that any start reached. Other isomers weren't searched for, and may lie lower. Thresholds of attachment aren't checked against measurements."], "members": [{"member": "e⁻ + VO(NH2) → V(NH2)⁻ + O", "note": "CCSD(T) is unsure, since its triples move it by 0.73 eV for this value.", "ωB97M-V": 5.54, "PBE0-D3(BJ)": 5.53, "r²SCAN-D4": 5.96, "B2GP-PLYP-D3(BJ)": 5.91, "CCSD(T)": 5.8}, {"member": "e⁻ + NbO(NH2) → Nb(NH2)⁻ + O", "note": "In the reference determinant of B2GP-PLYP-D3(BJ), Nb(NH2)⁻ is a mixture of spins (⟨S²⟩ is 4.11, against 3.75 for a pure quartet), which makes B2GP-PLYP-D3(BJ) less sure.", "ωB97M-V": 6.63, "PBE0-D3(BJ)": 6.65, "r²SCAN-D4": 6.96, "B2GP-PLYP-D3(BJ)": 7.02, "CCSD(T)": 6.73}, {"member": "e⁻ + TaO(NH2) → Ta(NH2)⁻ + O", "note": "In ωB97M-V, TaO(NH2) is a mixture of spins (⟨S²⟩ is 0.21, against 0.00 for a pure singlet), and no energy is corrected for that.", "ωB97M-V": 7.7, "PBE0-D3(BJ)": 7.62, "r²SCAN-D4": 7.93, "B2GP-PLYP-D3(BJ)": 8.01, "CCSD(T)": 7.83}, {"member": "e⁻ + MoO(NH2) → Mo(NH2)⁻ + O", "ωB97M-V": 5.81, "PBE0-D3(BJ)": 5.92, "r²SCAN-D4": 6.23, "B2GP-PLYP-D3(BJ)": 6.24, "CCSD(T)": 6.0}, {"member": "e⁻ + WO(NH2) → W(NH2)⁻ + O", "ωB97M-V": 6.66, "PBE0-D3(BJ)": 6.83, "r²SCAN-D4": 7.18, "B2GP-PLYP-D3(BJ)": 7.08, "CCSD(T)": 6.77}, {"member": "e⁻ + ReO(NH2) → Re(NH2)⁻ + O", "note": "CCSD(T) is unsure, since its triples move it by 0.63 eV for this value. Re(NH2)⁻ keeps 1 imaginary mode, of up to 160i cm⁻¹, which pushing the atoms that way didn't remove.", "ωB97M-V": 5.94, "PBE0-D3(BJ)": 6.05, "r²SCAN-D4": 6.54, "B2GP-PLYP-D3(BJ)": 6.33, "CCSD(T)": 5.92}], "agreement": {"margin": 0.05, "all methods": {"on_each_member's_sign": {"agree": 6, "disagree": 0}, "on_each_pair's_order": {"agree": 13, "disagree": 1, "too_close_to_tell": 1}}, "PBE0-D3(BJ) against ωB97M-V": {"on_each_member's_sign": {"agree": 6, "disagree": 0}, "on_each_pair's_order": {"agree": 14, "disagree": 0, "too_close_to_tell": 1}, "mean_difference": 0.0533, "mean_absolute_difference_as_percent_of_the_mean_size": 1.3, "mean_absolute_difference_in_changes_between_members_as_percent_of_their_mean_size": 12.1}, "r²SCAN-D4 against ωB97M-V": {"on_each_member's_sign": {"agree": 6, "disagree": 0}, "on_each_pair's_order": {"agree": 14, "disagree": 0, "too_close_to_tell": 1}, "mean_difference": 0.42, "mean_absolute_difference_as_percent_of_the_mean_size": 6.6, "mean_absolute_difference_in_changes_between_members_as_percent_of_their_mean_size": 17.2}, "B2GP-PLYP-D3(BJ) against ωB97M-V": {"on_each_member's_sign": {"agree": 6, "disagree": 0}, "on_each_pair's_order": {"agree": 14, "disagree": 0, "too_close_to_tell": 1}, "mean_difference": 0.385, "mean_absolute_difference_as_percent_of_the_mean_size": 6.0, "mean_absolute_difference_in_changes_between_members_as_percent_of_their_mean_size": 5.3}, "CCSD(T) against ωB97M-V": {"on_each_member's_sign": {"agree": 6, "disagree": 0}, "on_each_pair's_order": {"agree": 13, "disagree": 1, "too_close_to_tell": 1}, "mean_difference": 0.128, "mean_absolute_difference_as_percent_of_the_mean_size": 2.1, "mean_absolute_difference_in_changes_between_members_as_percent_of_their_mean_size": 12.0}}}]}